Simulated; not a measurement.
{"material": "amorphous Si₄₃N₂₉H₂₈ at 2.331 g/cm³", "nominal_atomic_percent": {"H": 28.0, "N": 29.0, "Si": 43.0}, "how_its_cells_were_made": "Learned potentials (NEPs) cooled 6 melts of about 124 atoms (starting temperature 3400 to 4000 K) at 7.5 to 30 K/ps, at the stated density. Of several coolings of each, the amorphous one of lowest energy was annealed by the learned potential PET-MAD. The amorphous ones were 6 from NEP89. VASP, in r²SCAN+rVV10 without spin, then relaxed each glass's atoms at 0 K. Springs hindered gas molecules from forming while it was hot. The density is an input. So fast a quench leaves far more dangling bonds than a real film has, and the composition may really crystallise or unmix.", "cell": "Number 4 of 6. One cell's values scatter about the glass's.", "atoms_in_the_cell": {"H": 34, "N": 36, "Si": 53}, "structure": {"method": "A learned potential's quench, last relaxed in r²SCAN+rVV10 by our DFT code.", "cubic_cell_side_angstrom": 11.303, "positions_angstrom": {"H": [[5.62, 8.34, 8.59], [3.74, 9.84, 10.84], [4.17, 7.15, 9.84], [10.09, 2.9, 4.29], [6.04, 1.29, 8.61], [4.97, 7.73, 4.56], [9.76, 10.73, 0.6], [4.22, 0.66, 4.02], [1.71, 8.81, 4.06], [4.01, 0.71, 9.75], [9.3, 11.09, 10.38], [8.85, 1.15, 4.45], [7.81, 10.04, 1.83], [7.91, 1.8, 6.57], [8.68, 2.38, 2.18], [7.56, 2.45, 9.0], [4.04, 2.46, 8.63], [5.36, 3.49, 4.99], [9.94, 9.3, 8.82], [10.08, 0.8, 2.73], [2.91, 2.74, 6.58], [1.98, 2.89, 8.86], [3.21, 8.94, 8.17], [2.27, 10.35, 9.23], [9.15, 10.31, 4.67], [1.6, 7.94, 9.04], [4.63, 8.16, 0.45], [0.14, 7.04, 10.72], [10.84, 8.96, 5.61], [4.36, 4.68, 3.65], [7.34, 8.1, 3.55], [5.67, 10.57, 3.84], [2.45, 7.67, 11.22], [1.13, 6.19, 4.27]], "N": [[3.49, 6.87, 2.52], [0.62, 4.91, 9.77], [6.05, 10.43, 10.03], [9.13, 5.54, 9.92], [0.31, 11.28, 4.74], [0.23, 10.07, 2.26], [7.68, 4.19, 0.65], [4.93, 0.23, 1.15], [3.56, 4.61, 9.99], [0.81, 7.4, 2.02], [2.16, 0.36, 0.25], [9.67, 8.14, 1.04], [10.52, 5.16, 0.94], [1.54, 5.42, 3.71], [7.27, 1.35, 0.16], [4.99, 5.05, 1.09], [0.38, 0.74, 9.41], [7.78, 8.04, 10.01], [7.84, 6.28, 7.55], [3.03, 9.49, 1.96], [0.49, 9.51, 10.84], [10.75, 2.54, 8.14], [8.86, 0.21, 9.56], [1.32, 1.54, 2.63], [10.12, 11.14, 7.05], [7.15, 6.91, 1.16], [0.84, 2.81, 11.28], [6.13, 2.56, 2.41], [2.88, 10.66, 6.21], [6.33, 5.66, 9.98], [9.58, 2.78, 10.64], [7.38, 9.79, 0.95], [7.59, 9.74, 7.78], [2.09, 5.05, 0.97], [3.46, 2.69, 1.11], [3.92, 1.51, 3.55]], "Si": [[10.67, 9.59, 0.85], [1.68, 4.14, 4.85], [5.67, 3.89, 6.58], [4.65, 1.76, 2.01], [7.59, 1.4, 5.18], [7.15, 8.98, 6.24], [3.46, 10.64, 0.74], [2.31, 5.36, 6.84], [8.76, 7.24, 6.28], [7.77, 6.39, 9.29], [6.37, 7.41, 2.65], [0.67, 4.54, 0.19], [9.11, 10.43, 8.26], [2.12, 4.36, 8.97], [1.27, 7.41, 6.25], [5.04, 7.91, 6.06], [10.38, 10.37, 5.51], [1.6, 0.54, 5.78], [4.19, 2.27, 7.17], [4.28, 8.27, 1.91], [11.11, 2.31, 9.91], [1.22, 7.99, 10.46], [2.32, 2.0, 4.03], [10.73, 7.51, 7.56], [4.69, 5.84, 9.38], [1.33, 10.9, 10.23], [0.14, 0.31, 3.04], [7.47, 2.61, 1.34], [9.23, 4.42, 11.24], [6.42, 11.1, 0.28], [9.62, 5.99, 4.16], [0.05, 0.96, 7.68], [6.51, 5.45, 0.4], [8.01, 8.22, 0.42], [1.49, 8.95, 2.62], [4.56, 5.85, 7.03], [7.82, 4.64, 6.8], [7.49, 5.22, 4.48], [6.23, 10.83, 5.2], [4.45, 0.0, 6.71], [8.27, 1.74, 10.08], [4.79, 5.74, 2.71], [5.13, 0.16, 8.96], [10.04, 3.87, 7.3], [1.99, 6.16, 2.27], [1.89, 1.88, 0.99], [10.67, 4.03, 5.07], [3.58, 4.3, 0.42], [6.63, 3.13, 3.99], [10.56, 5.59, 8.87], [6.74, 9.13, 9.16], [10.46, 6.76, 1.85], [2.97, 8.95, 6.69]]}}, "density": {"method": "It's an input.", "g_per_cm3": 2.33}, "pressure": {"method": "The static pressure at that density, in r²SCAN+rVV10 by our DFT code.", "known_error": "It was within 1.5 GPa of VASP's in 19 films. It depends on the quench, and isn't a prediction of a deposited film's stress.", "gpa": -0.5}, "thermal_conductivity": {"method": "Calculated by the harmonic theory of Allen and Feldman, in r²SCAN+rVV10 without spin, by our plane-wave PAW DFT code. That relaxed the cell's atoms again at its volume, to 0.003 eV/Å, and found its force constants by perturbation theory, at 500 eV and the k-point (¼, ¼, ¼). They were interpolated to 4×4×4 wavevectors, with the long-ranged forces of the Born charges. A mode's diffusivity sums its couplings to the others by the heat flux, and we gave that sum's delta function a Gaussian's standard deviation of 1.5 meV, which is four spacings of the lower half of the modes. The modes have Bose–Einstein statistics, and the structure is frozen at every temperature. Anharmonicity, the long free paths of sound waves, any electrons' heat and a film's interfaces are left out.", "known_error": "It failed its check, and can read far too low. For 17 films of silicon nitride, silicon and carbon at room temperature, it gave a median 0.7 of the measured value, and 0.4 to 1.0 for eight in ten. It told them apart no better than one constant does. Hydrogenated silicon came out at a third of the measured value, and a bulk diamond-like carbon at under a tenth. Three carbon films read 0.8 to 1.5 at room temperature, and 0.4 to 0.9 at 100 K.", "cautions": ["Some of these results are doubtful; see the notes after them."], "at_300_k_w_per_m_k": 0.825, "along_x_y_and_z_at_300_k_w_per_m_k": [0.953, 0.886, 0.637], "by_temperature_w_per_m_k": {"100 K": 0.384, "150 K": 0.555, "200 K": 0.675, "250 K": 0.762, "300 K": 0.825, "400 K": 0.91, "500 K": 0.96, "600 K": 0.992}, "notes_on_the_results": {"cautions": ["In this cell, halving or doubling the Gaussian changes the value at 100 K by 12%."]}}, "dielectric_response": {"method": "Perturbation theory in r²SCAN+rVV10 by our DFT code, on a shifted 2×2×2 mesh, with the ions' part from the harmonic modes at Γ. One soft mode can dominate that part in a cell.", "known_error": "These weren't checked against measurements, and defect levels in a quenched cell's gap can inflate them. In 16 cells the electronic constant was a median 7% above that of a method in VASP, and the static one 11%.", "electronic_dielectric_constant": 6.65, "static_dielectric_constant": 10.7, "mean_born_charges_e": {"H": -0.43, "N": -2.73, "Si": 2.13}}, "run_times": ["r²SCAN+rVV10 relaxation, perturbation theory with a field and Allen–Feldman sums in our DFT code (123 atoms): 801 s on 16 vCPUs (AMD EPYC)."]}